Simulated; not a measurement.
{"material": "amorphous Al₄₇Si₂₉Ta₁₉Ti₅ oxide", "family": "silicate, aluminate and oxynitride glasses", "design": {"Al": 47, "Mg": 0, "Sr": 0, "La": 0, "Y": 0, "Sc": 0, "Ta": 19, "Ti": 5, "nitrogen": 0}, "nominal_atomic_percent": {"Al": 16.43, "Si": 10.14, "Ta": 6.64, "Ti": 1.75, "O": 65.03}, "method": "A learned potential (a NEP fitted to r²SCAN) cooled 16 melts of about 399 atoms from 3451 K at 7 K/ps in LAMMPS. Anions were kept from pairing in the melts, and any percentage of N in the name is of the anions. The densities and neighbours are the potential's, at 300 K, over the 16 that stayed amorphous. The mean coordination counts the anions around a cation, which lie within 2.4 Å of Al, 2.1 Å of Si, 2.6 Å of Ta and 2.55 Å of Ti. The neighbours are counted in the same way. The rest are means over small cells, which the potential quenched faster. r²SCAN in the DFT code relaxed the atoms without spin, in a cell whose volume the potential had set, and HSE06 was run on the result. A gap lies between a cell's highest filled and lowest empty levels at Γ, so tail and defect states count. The formation energy is from the elements' crystals and O₂ and N₂ molecules, with no correction. The quench is many orders of magnitude faster than any real melt's, and the glass has no hydrogen or pores, so a deposited film may be denser or lighter. This composition may crystallise or unmix when it is really melted.", "check_against_measurements": {"summary": "This method's density was compared with 56 measurements on bulk silicate, aluminate and oxynitride glasses, of which 23 were new after the potential's last refit. It was 4% low on average and 11% low at worst, in the only glass with Ta, and a change between two glasses was off by 3.7% (root mean square). Only one glass had Ti, and every one with nitrogen also had Mg, Sr, Sc, Y or La. The number density is the same quantity over the known mean mass, so it has the same errors. No deposited film was compared, and nor was any gap, formation energy or coordination number.", "properties": {"density": {"bar": "met", "least_change_taken_as_resolved": "8%"}, "number density": {"bar": "met", "least_change_taken_as_resolved": "8%"}}}, "density_g_per_cm3": {"mean": 3.649, "standard_error": 0.023}, "atoms_per_nm3": {"mean": 71.934, "standard_error": 0.4}, "mean_coordination": {"mean": 4.462, "standard_error": 0.014}, "formation_energy_ev_per_atom": {"mean": -3.016, "standard_error": 0.003}, "r2scan_gap_ev": {"mean": 3.417, "standard_error": 0.222}, "hse06_gap_ev": {"mean": 4.75, "standard_error": 0.214}, "each_glass_density_g_per_cm3": [3.708, 3.605, 3.57, 3.595, 3.663, 3.639, 3.679, 3.569, 3.577, 3.46, 3.626, 3.636, 3.746, 3.751, 3.7, 3.86], "neighbours": {"Al": {"O": {"number": 4.347, "distance_angstrom": 1.811}}, "Si": {"O": {"number": 4.011, "distance_angstrom": 1.632}}, "Ta": {"O": {"number": 5.302, "distance_angstrom": 1.979}}, "Ti": {"O": {"number": 4.964, "distance_angstrom": 1.944}}}, "small_cells": {"asked": 6, "relaxed": 6, "with_hse06": 6, "whose_relaxation_ended_early": 0, "with_crystalline_order": 0}, "run_times": ["a learned potential's quench at 7 K/ps in LAMMPS, 4 melts to a run, 4 runs (398 to 400 atoms): 3,611 to 5,152 s each on 4 vCPUs (AMD EPYC).", "a learned potential's quench of 6 small cells in LAMMPS (80 atoms): 191 s on 4 vCPUs (AMD EPYC).", "r²SCAN relaxation, 6 runs (77 to 83 atoms): 30 to 74 s each on 16 vCPUs (AMD EPYC, Intel Xeon).", "r²SCAN single point, 6 runs (77 to 83 atoms): 8 to 14 s each on 16 vCPUs (AMD EPYC, Intel Xeon).", "HSE06 single point, 6 runs (77 to 83 atoms): 14 to 24 s each on 16 vCPUs (AMD EPYC, Intel Xeon)."]}